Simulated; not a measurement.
{"formula": "MnScAlS4", "space_group": "Imma", "property": "Bader charges", "method": {"name": "r²SCAN, with Bader's analysis of the density", "program": "our DFT code", "known_error": "In our tests on over 100 crystals, our DFT code's and VASP's mean charges of an element differed by 0.01 e in the median, and by about 0.3 e at most, in perchlorates, where our DFT code's match a calculation with all the electrons."}, "notes": ["A Bader charge is not an oxidation state: in a salt it's usually smaller, and in an alloy it also counts how the atoms share the space.", "Our own script averages the atoms' charges, and gives any maximum of the density on a bond between two like atoms of a non-metal or metalloid to those atoms.", "The remaining notes are on the crystal's structure and ground state.", "r²SCAN can choose the wrong magnetic order, or give one to a crystal that really has none."], "caution": "The crystal's structure or ground state is in some doubt; see the notes after the results.", "values": {"mean_charges_e": {"Mn": 1.3, "Sc": 1.89, "Al": 2.34, "S": -1.38}, "mean_basin_volumes_Å3": {"Mn": 11.2, "Sc": 10.0, "Al": 5.6, "S": 28.2}}, "structure": {"cell": {"a": 7.296, "b": 7.363, "c": 10.388}, "sites": [["Mn", "4c", 0.25, 0.25, 0.25], ["Sc", "4a", 0, 0, 0], ["Al", "4e", 0, 0.25, 0.6325], ["S", "8h", 0, 0.0068, 0.2471], ["S", "8i", 0.2477, 0.25, 0.0001]], "relaxed_in": "r²SCAN", "starting_structure": "a calculated one from the Alexandria database"}, "ground_state": {"method": "r²SCAN", "program": "our DFT code", "energy_above_hull_meV_per_atom": 42, "magnetic_order": "antiferromagnetic"}, "notes_on_the_results": {"notes": ["The remaining notes are on the crystal's structure and ground state.", "Without a U, the gap in r²SCAN of a compound with moments on an open d shell can be several times too narrow."]}, "run_times": {"this_property": ["Our DFT code, r²SCAN single point with Bader charges (28 atoms, 192 k-points, spin-polarised): 49 s on 16 vCPUs (AMD EPYC)."]}}